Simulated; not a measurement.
{"formula": "K3Ta3O6(BO3)2", "space_group": "P-62m", "property": "large polarons", "method": {"name": "r²SCAN, by Fröhlich's model and Feynman's solution of it, from the band masses, the Born charges and the vibrations at Γ", "program": "dft", "known_error": "In our tests on six simple semiconductors and halides, the electrons' coupling lay within 20% of the value that follows from measurements in five (listed by Devreese, arXiv:cond-mat/0004497) and was half of it in CuCl (whose measured phonon we took from memory), and holes, edges of d or f bands and compounds of Pb, Bi or Po weren't tested."}, "notes": ["Spin–orbit coupling is left out. Where an edge is made of the levels of Ta, other than s levels, it can change that carrier's mass severalfold, and the other values change with the mass.", "Masses are in electron masses, at the polar phonons' energy from each band edge, and α is the Fröhlich coupling. The model leaves out short-range forces, which can trap a carrier whatever its α.", "The remaining notes are on the crystal's structure and ground state.", "In a wide-gap oxide of Ti, V, Nb, Ta, Mo or W, the gap in r²SCAN is typically 0 to 15% below the measured edge of absorption, by our tests."], "values": {"electron_frohlich_coupling": 2.55, "electron_polaron_binding_meV": 199, "electron_polaron_mass_m_e": 1.1, "hole_frohlich_coupling": 7.6, "hole_polaron_binding_meV": null, "hole_polaron_mass_m_e": null, "mean_longitudinal_polar_phonon_meV": 75}, "structure": {"cell": {"a": 8.804, "c": 3.904}, "sites": [["K", "3f", 0.4045, 0, 0], ["Ta", "3g", 0.7537, 0, 0.5], ["B", "2d", "1/3", "2/3", 0.5], ["O", "3f", 0.7367, 0, 0], ["O", "3g", 0.1802, 0, 0.5], ["O", "6k", 0.1879, 0.6846, 0.5]], "relaxed_in": "r²SCAN", "starting_structure": "a measured one from the Crystallography Open Database"}, "ground_state": {"method": "r²SCAN", "program": "dft", "energy_above_hull_meV_per_atom": 0, "magnetic_order": "none"}, "notes_on_the_results": {"notes": ["ε∞ is 3.87 and ε₀ is 41.1, and 1/ε∞ − 1/ε₀, as a mean over directions, is 0.229. The longitudinal polar modes that screen most lie between 45 and 172 meV. One mean stands for them only roughly.", "Electrons, at Γ: the conductivity mass is 0.61, and α uses ⟨√m⟩² = 0.64. Summed over the polar modes, α is 2.55, and with a mean phonon of 75 meV the length √(ħ/2mω) is 8.9 Å. The polaron is bound by 199 meV, and its mass is 1.1.", "Holes, at A: the conductivity mass is 5.6, and α uses ⟨√m⟩² = 5.7, over 2 bands. Summed over the polar modes, α is 7.60, and with a mean phonon of 75 meV the length √(ħ/2mω) is 3.0 Å. The polaron is bound by 681 meV, and its mass is 1500. With the band's anisotropy, the coupling is taken to add to the polaron's mass as α = 11.81 would in a round band. The bands' mixing, which is left out, would make the polaron heavier. By direction and band, the masses run from about 2.2 to 33 or more, so one mass stands for them only roughly. The polaron's binding and mass count as no value, since so strongly coupled a carrier may well trap itself and hop, which a large polaron's model doesn't describe. Another valley at Γ, 0.08 eV further from the gap, is left out."]}, "run_times": {"this_property": ["r²SCAN DFPT Γ-point phonons, permittivity and Born charges with their ground state (20 atoms, 54 k-points, further k-points of its own for the field's response): 1.9 min on 4 vCPUs (Intel Xeon 6975P-C).", "r²SCAN single point with band energies, 2 runs (20 atoms, 54 k-points, bands at 42 k-points): 10 to 11 s each on 16 vCPUs (AMD EPYC).", "r²SCAN single point with band energies, 2 runs (20 atoms, 54 k-points, bands at 3 k-points): 10 to 15 s each on 4 vCPUs (AMD EPYC).", "Together these used 15 vCPU-minutes."]}}